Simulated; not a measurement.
{"formula": "Pb(OH)I", "space_group": "Pnma", "property": "electric field gradients and quadrupole couplings", "method": {"name": "r²SCAN", "program": "dft", "known_error": "In our tests on 74 crystals, 83 quadrupole couplings of various elements lay typically 10% from the measured ones, and within 25% four times in five, though small ones can be far off."}, "notes": ["The gradients are for atoms at rest. Vzz is the tensor's principal value of largest size. A coupling is the size of eQVzz/h, for the isotope's tabulated quadrupole moment Q (Stone, IAEA, INDC(NDS)-0833, 2021).", "Spin–orbit coupling is left out, which can move the gradients at and beside Pb and I. In our tests it moved some heavy elements' by next to nothing, and Bi's in Bi₂Se₃ by over half.", "We haven't compared a gradient at Pb with measurement, so the known error doesn't cover it.", "Our tests had no ²H. Where water or a CH₃, NH₃ or NH₄ group turns, a measured coupling is an average, and can be far smaller.", "The remaining notes are on the crystal's structure and ground state.", "The gap in r²SCAN is typically 20 to 30% too narrow, by our tests.", "With spin–orbit coupling a gap in r²SCAN is usually too narrow, so it needn't be nearer the real one than the gap without."], "structure": {"cell": {"a": 7.915, "b": 4.233, "c": 10.557}, "sites": [["Pb", "4c", 0.1803, 0.25, 0.0794], ["O", "4c", 0.3858, 0.25, 0.4656], ["H", "4c", 0.3146, 0.25, 0.3911], ["I", "4c", 0.4483, 0.25, 0.8189]], "relaxed_in": "r²SCAN", "starting_structure": "a measured one from the Crystallography Open Database"}, "values": {"sites": {"Pb": {"Vzz_1e21_V_per_m2": -13.3, "asymmetry": 0.77}, "O": {"Vzz_1e21_V_per_m2": 10.4, "asymmetry": 0.06, "isotope": "17O", "quadrupole_coupling_size_MHz": 6.46, "highest_NQR_line_MHz": 1.94}, "H": {"Vzz_1e21_V_per_m2": 4.28, "asymmetry": 0.0, "isotope": "2H", "quadrupole_coupling_size_MHz": 0.296, "highest_NQR_line_MHz": 0.222}, "I": {"Vzz_1e21_V_per_m2": 7.48, "asymmetry": 0.12, "Vzz_axis": "along c", "isotope": "127I", "quadrupole_coupling_size_MHz": 124, "highest_NQR_line_MHz": 37.2}}}, "ground_state": {"method": "r²SCAN", "program": "dft", "energy_above_hull_meV_per_atom": 0, "magnetic_order": "none"}, "notes_on_the_results": {"notes": ["Among the atoms of I, Vzz lies along 2 different directions.", "By Löwdin's projections, I's p orbital along the axis of Vzz holds 1.76 electrons, and the two across it 1.82 each on average. These counts move charge from anions to cations, so they compare only between sites with like neighbours, and to about 0.03 electron. In our tests an imbalance of under 0.2 electron followed the gradient poorly."]}, "run_times": {"this_property": ["r²SCAN single point with electric field gradients (16 atoms, 120 k-points): 18 s on 4 vCPUs (AMD EPYC).", "r²SCAN single point (16 atoms, 120 k-points): 24 s on 4 vCPUs (AMD EPYC).", "Together these used 2.8 vCPU-minutes."]}}